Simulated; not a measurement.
{"formula": "HgCl2", "space_group": "Pnma", "property": "relaxed structure and ground state", "method": {"name": "rVV10", "program": "VASP 6.6.1", "in_general": "The crystal is relaxed with density functional theory in VASP, a plane-wave PAW code, using rVV10, a nonlocal van der Waals functional, with spin. DFT starts from a learned potential's guess (PET-MAD or PET-OMat) where that lies near the starting structure, and from the starting structure too where the guess goes far. A few collinear magnetic orders are tried wherever a moment survives, and the relaxation keeps the starting symmetry unless such an order lowers it. All this is at 0 K, for perfectly ordered crystals, without zero-point energy, spin–orbit coupling or a Hubbard U. VASP gives the energies, forces and stresses, and our own optimiser moves the atoms and the cell, with the stress corrected for the finite cutoff."}, "structure": {"cell": {"a": 12.67, "b": 5.956, "c": 4.299}, "sites": [["Hg", "4c", 0.1263, 0.25, 0.0392], ["Cl", "4c", 0.2721, 0.25, 0.3766], ["Cl", "4c", 0.4819, 0.25, 0.8027]], "relaxed_in": "rVV10", "starting_structure": "a measured one from the Crystallography Open Database", "before_relaxation": {"space_group": "Pnma", "cell": {"a": 12.735, "b": 5.963, "c": 4.325}, "sites": [["Hg", "4c", 0.126, 0.25, 0.05], ["Cl", "4c", 0.255, 0.25, 0.406], ["Cl", "4c", 0.496, 0.25, 0.806]]}}, "values": {"volume_Å3_per_atom": 27.04, "density_g_per_cm3": 5.56, "formation_energy_eV_per_atom": -0.745, "band_gap_eV": 2.4, "least_direct_gap_eV": 2.4, "magnetic_order": "none"}, "measured": ["Measured at an unlisted temperature: a = 12.735 Å, b = 5.963 Å and c = 4.325 Å (Wyckoff, Crystal Structures, volume 1, 1963; COD 9009212). The relaxed volume is 1.2% smaller. In the measured cell, the relaxed fractional coordinates put every atom within 0.26 Å of its measured place. One Hg atom's 2 nearest Cl in the measured crystal lie at a mean of 2.26 Å, and in the relaxed one the same atoms lie at a mean of 2.35 Å. Either the calculation or the measurement may be at fault, since published coordinates are often much less sure than the cell."], "notes_on_the_results": {"notes": ["Relaxed HgCl₂: space group Pnma, 12 atoms in the primitive cell, 27.04 Å³ per atom, 5.56 g/cm³", "Neighbours: Hg has 2 Cl at 2.35 Å (179° apart) [4 more Cl at 3.32 to 3.40 Å]. Cl1 has 1 Hg at 2.35 Å. Cl2 has 1 Hg at 2.35 Å.", "The strongest bonds, judged by their lengths, form separate HgCl₂ groups, and the shortest contact between those is Cl–Cl at 3.23 Å.", "DFT ends in this structure both from the starting structure and from a learned potential's guess.", "Formation energy: −0.745 eV per atom, from bcc Hg (space group Im-3m; rVV10 puts this form 18 meV per atom lower than α-Hg) and Cl₂ molecules.", "Magnetism: no moments survive from a start with parallel spins.", "Band gap (rVV10): 2.40 eV, direct, at Γ."]}, "run_times": {"this_calculation": ["VASP, rVV10 single point, 2 runs (12 atoms, spin-polarised, light settings): 55 s (18 k-points) and 1.7 min (12 k-points) on 16 vCPUs (AMD EPYC).", "The learned potential PET-OMat, finite-difference Hessian to precondition DFT's relaxation, 3 runs (12 atoms): 10 to 11 s each on 4 vCPUs (Intel Xeon), summing to 32 s.", "VASP, rVV10 relaxation, 3 runs (12 atoms): from 3.4 min to 4.6 min (both of those: 12 k-points, 7 steps) on 16 vCPUs, summing to 12 min.", "VASP, rVV10 single point with band energies (12 atoms, 36 k-points, bands at 76 k-points): 3.3 min on 16 vCPUs (AMD EPYC).", "Together these used 4.7 vCPU-hours."]}}